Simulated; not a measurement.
{"subject": "A step of wet etching: the Si–N bond of SiF₃–N(SiH₃)₂, attacked in water by H₃O⁺ (hydrolysis), with 2 further water molecules", "context": "The cluster is a free molecule that stands for one site of silicon nitride, with no lattice to hold it. The etchant is met in acid baths. Clusters and etchants are crossed systematically, so this needn't be a workable etch, and one step's rate isn't a film's etch rate.", "cluster_smiles": "F[Si:1](F)(F)[N:2]([SiH3])[SiH3]", "etchant_smiles": "[OH3+:3]", "numbered_atoms": "1 is the centre, 2 leaves it, and 3 or an atom like it attacks. Protons on N, O, S and halogens are free to move, so the names are of the starting forms.", "total_charge": 1, "method": {"search": "A learned potential (OrbMol-v2), with a correction for the solvent that we fitted to DFT, searched at random for the complexes, intermediates and saddles, with protons passing directly or by way of the other molecules. It kept only paths on which the named etchant breaks the named bond, though a water may bind the centre too, and which leave the cluster's other bonds whole. So an attack by another of the molecules, on another bond or on a capping group may be faster. Most of that search ran on a quicker network that we taught to copy the potential, which then refined the lowest. All structures are closed shells, so no path by way of radicals, or of the solid's own electrons and holes, was searched.", "structures_and_vibrations": "B3LYP-D4 in PySCF, in a C-PCM continuum of water with SMD's radii (but at least 2 Å for metals), then converged the lowest candidates, followed each saddle downhill to both its ends by relaxations in short steps, and gave the vibrations, by differences of its forces. Its basis is def2-SVP on H to F, and def2-TZVP on heavier atoms without the main groups' f functions, with diffuse functions on N, chalcogens and halogens. Every structure, vibration and energy here is from DFT or beyond. ", "energies": "Final energies are single points by PySCF, in the def2-TZVPD basis with density fitting, in SMD's continuum of water at 25 °C, with SMD18's radii for Br and I and at least 2 Å for each metal. Elements past Kr have def2's scalar-relativistic core potentials, and there is no other relativity, no spin–orbit coupling and no counterpoise correction. The second continuum is C-PCM, with 1.2 times the van der Waals radii (1.32 Å for H, and at least 2.4 Å for metals) and no surface tensions. The values in a vacuum are on the same structures. There most ions with two or more negative charges don't bind their last electrons, which only the basis holds in. CCSD(T) is a composite estimate of its basis limit in a vacuum, with ωB97M-V's solvation energy added: Hartree–Fock in quadruple zeta, MP2's correlation extrapolated from triple and quadruple zeta (both by PySCF), and Psi4's DLPNO-CCSD(T) less its local MP2 in triple zeta, with its normal cut-offs, but for a tight one on pairs and looser ones on triples. The bases are jun-cc-pV(n+d)Z for H, B to F and Al to Cl, cc-pwCVnZ for the d block, and aug-cc-pwCVnZ less its highest diffuse shell for the heavier p block, with core potentials from Cu on. The d block's outer cores and the heavier p block's d shells are correlated, and other cores are frozen. On 14 small reactions of ours, the local approximation was 0.014 eV (0.6% of their mean size) from canonical CCSD(T) on average, and at most 0.04 eV (3%), and bound every complex a little too weakly.", "charges_and_bond_orders": "Charges, Wiberg's bond orders (both in intrinsic atomic orbitals) and frontier levels are ωB97M-V's in SMD. Atoms are numbered by their lines in that point's own structure, and angles are in degrees.", "free_energies": "A free energy adds to each method's energy the zero-point and thermal terms of a rigid rotor and harmonic oscillator, with Grimme's free-rotor entropy for soft modes, at 1 mol/L. Each state is the lowest arrangement that was found for it, with no symmetry number or entropy of conformers, so values are for one bond. Changes of conformer and of hydrogen bonds, the moves of protons away from an intermediate's centre or within the reactants' and products' complexes, and a metal's uptake of water are all taken to be fast.", "barriers_and_rates": "The barrier is the largest rise in free energy along the path, from the separate reactants, their complex, or any intermediate that is reached before that rise's top. B3LYP-D4, with estimated thermal terms, judges which minima off the path are so reached. But where such a minimum seemed deep enough to raise the barrier, and its way in lay within about 30 kJ/mol of that top, ωB97M-V at 25 °C settles it for all methods. Every method's barrier is along the path that is lowest by ωB97M-V, which needn't be its own lowest. Rates are Eyring's, with no tunnelling or recrossing. The continuum is that of pure water at 25 °C at every temperature, which is a rough stand-in for a hot or concentrated bath, and its own entropy is counted in the energy. Bringing molecules together costs a gas's entropy here, so a barrier from the separate reactants probably grows too fast with temperature, by roughly 15 kJ/mol in 100 K, and these rates give no reliable activation energy."}, "known_errors": "These calculations missed their check against measurements, in every method. On 31 measured rates of molecules in water, ωB97M-V's barriers are 13 kJ/mol (17%) off on average, which is over a hundredfold in rate. It orders 49 of 53 clearly different pairs of molecules' rates rightly, but its differences are about as far off as the measured ones are large. Against 19 etch rates of Si, Ge and their compounds, each taken as one site's barrier, it's 27 kJ/mol (30%) off, and orders only 16 of 21 clear pairs rightly, so it doesn't predict selectivities. Its 22 activation energies are 30 kJ/mol (51%) too low on average. No molecule tested an oxidation, fluoride's attack on Si, or any bond of Si or Ge but Si–O, and nothing tested HfO₂, ZrO₂, a low-k film or any III–V compound but AlN. For Si–N bonds, ωB97M-V's barriers are 38 kJ/mol (40%) too low on average against six etch rates of silicon nitride, and they wrongly make it faster than silica in dilute HF. Water's own path also runs in such a bath, so a barrier above water's doesn't mean that this etchant slows the step. In our own tests, three new searches in place of the one, with an earlier and less thorough way of following them up, moved 102 barriers by 4 kJ/mol (6%) on average, 13 of them by over 10, and by at most 26. Converging and vibrating the structures again in a triple-zeta basis on every atom moved 21 smaller cases' barriers by 1.2 kJ/mol (1.4%) on average, and by at most 4. The forces leave out the grid's response. Adding it, on a finer grid, moved 34 structures' free energies by 0.3 kJ/mol on average (0.4% of a typical barrier), and by at most 3.", "separate_reactants": {"about": "The zero of every level is the cluster alone at 1 mol/L, and the etchant together with its waters at 1 mol/L, each in the continuum.", "cluster": {"centre": "Si2", "centre's_charge": 2.08, "centre's_neighbours": [{"atoms": "Si2–N5", "group": "N(Si)(Si), which leaves", "length_ang": 1.675, "bond_order": 0.83, "charge": -1.36, "hydrogen_bonds_accepted": 0}, {"atoms": "Si2–F1", "group": "F", "length_ang": 1.591, "bond_order": 0.66, "charge": -0.56, "hydrogen_bonds_accepted": 0, "angle_from_the_leaving_atom": 114}, {"atoms": "Si2–F3", "group": "F", "length_ang": 1.592, "bond_order": 0.65, "charge": -0.56, "hydrogen_bonds_accepted": 0, "angle_from_the_leaving_atom": 110}, {"atoms": "Si2–F4", "group": "F", "length_ang": 1.592, "bond_order": 0.66, "charge": -0.56, "hydrogen_bonds_accepted": 0, "angle_from_the_leaving_atom": 114}], "highest_filled_eV": -10.519, "lowest_empty_eV": 0.73}, "etchant_with_its_waters": {"molecules": "H₃O⁺ + 2 H₂O", "highest_filled_eV": -12.399}}, "mechanism": "associative: the centre takes a new group, and the bond breaks afterwards", "lowest_path_found": [{"point": "the reactants' complex", "molecules": "Si₃H₆NF₃ + H₃O⁺ + 2 H₂O", "free_energy_at_25_C_kJ_per_mol": {"ωB97M-V": 35.6, "PBE0-D3(BJ)": 35.7, "r²SCAN-D4": 34.8, "LC-ωPBE-D3(BJ)": 36.2, "CCSD(T)": 39.6, "ωB97M-V in C-PCM": 42.1}, "energy_without_thermal_terms_by_ωB97M-V_kJ_per_mol": -20.8, "centre": "Si2", "centre's_charge": 2.06, "centre's_neighbours": [{"atoms": "Si2–N5", "group": "N(Si)(Si), which leaves", "length_ang": 1.676, "bond_order": 0.84, "charge": -1.35, "hydrogen_bonds_accepted": 0}, {"atoms": "Si2–F1", "group": "F", "length_ang": 1.596, "bond_order": 0.65, "charge": -0.57, "hydrogen_bonds_accepted": 0, "angle_from_the_leaving_atom": 111}, {"atoms": "Si2–F3", "group": "F", "length_ang": 1.597, "bond_order": 0.64, "charge": -0.56, "hydrogen_bonds_accepted": 0, "angle_from_the_leaving_atom": 115}, {"atoms": "Si2–F4", "group": "F", "length_ang": 1.587, "bond_order": 0.66, "charge": -0.56, "hydrogen_bonds_accepted": 0, "angle_from_the_leaving_atom": 114}]}, {"point": "saddle 1", "what": "Between the two ends of its descents, Si2–O10 forms.", "unstable_mode_per_cm": "71i", "that_mode_mostly_changes": ["Si2–O10"], "free_energy_at_25_C_kJ_per_mol": {"ωB97M-V": 61.5, "PBE0-D3(BJ)": 67.1, "r²SCAN-D4": 64.7, "LC-ωPBE-D3(BJ)": 66.1, "CCSD(T)": 68.7, "ωB97M-V in C-PCM": 73.6}, "energy_without_thermal_terms_by_ωB97M-V_kJ_per_mol": -0.6, "centre": "Si2", "centre's_charge": 2.03, "centre's_neighbours": [{"atoms": "Si2–N5", "group": "N(Si)(Si), which leaves", "length_ang": 1.684, "bond_order": 0.82, "charge": -1.35, "hydrogen_bonds_accepted": 0}, {"atoms": "Si2–F1", "group": "F", "length_ang": 1.591, "bond_order": 0.66, "charge": -0.56, "hydrogen_bonds_accepted": 0, "angle_from_the_leaving_atom": 119}, {"atoms": "Si2–F3", "group": "F", "length_ang": 1.618, "bond_order": 0.61, "charge": -0.58, "hydrogen_bonds_accepted": 0, "angle_from_the_leaving_atom": 105}, {"atoms": "Si2–F4", "group": "F", "length_ang": 1.612, "bond_order": 0.62, "charge": -0.55, "hydrogen_bonds_accepted": 1, "angle_from_the_leaving_atom": 118}, {"atoms": "Si2–O10", "group": "OH₂", "length_ang": 2.48, "bond_order": 0.14, "charge": -0.74, "hydrogen_bonds_accepted": 0, "angle_from_the_leaving_atom": 82}]}, {"point": "intermediate 1", "what": "an adduct", "molecules": "Si₃H₈NOF₃ + H₃O⁺ + H₂O", "free_energy_at_25_C_kJ_per_mol": {"ωB97M-V": 59.7, "PBE0-D3(BJ)": 64.3, "r²SCAN-D4": 62.2, "LC-ωPBE-D3(BJ)": 61.6, "CCSD(T)": 68.3, "ωB97M-V in C-PCM": 78.2}, "energy_without_thermal_terms_by_ωB97M-V_kJ_per_mol": -10.1, "centre": "Si2", "centre's_charge": 1.99, "centre's_neighbours": [{"atoms": "Si2–N5", "group": "N(Si)(Si), which leaves", "length_ang": 1.708, "bond_order": 0.77, "charge": -1.35, "hydrogen_bonds_accepted": 0}, {"atoms": "Si2–F1", "group": "F", "length_ang": 1.616, "bond_order": 0.63, "charge": -0.58, "hydrogen_bonds_accepted": 0, "angle_from_the_leaving_atom": 124}, {"atoms": "Si2–F3", "group": "F", "length_ang": 1.66, "bond_order": 0.56, "charge": -0.61, "hydrogen_bonds_accepted": 0, "angle_from_the_leaving_atom": 97}, {"atoms": "Si2–F4", "group": "F", "length_ang": 1.641, "bond_order": 0.58, "charge": -0.56, "hydrogen_bonds_accepted": 1, "angle_from_the_leaving_atom": 119}, {"atoms": "Si2–O10", "group": "OH₂", "length_ang": 1.961, "bond_order": 0.36, "charge": -0.68, "hydrogen_bonds_accepted": 0, "angle_from_the_leaving_atom": 89}]}, {"point": "saddle 2", "what": "Between the two ends of its descents, H20 moves from O9 to N5.", "unstable_mode_per_cm": "1018i", "that_mode_mostly_changes": ["N5–H20", "O9–H20"], "free_energy_at_25_C_kJ_per_mol": {"ωB97M-V": 74.1, "PBE0-D3(BJ)": 71.9, "r²SCAN-D4": 68.7, "LC-ωPBE-D3(BJ)": 70.6, "CCSD(T)": 83.0, "ωB97M-V in C-PCM": 82.4}, "energy_without_thermal_terms_by_ωB97M-V_kJ_per_mol": 9.1, "centre": "Si2", "centre's_charge": 2.01, "centre's_neighbours": [{"atoms": "Si2–N5", "group": "N(Si)(Si), which leaves", "length_ang": 1.782, "bond_order": 0.65, "charge": -1.23, "hydrogen_bonds_accepted": 1}, {"atoms": "Si2–F1", "group": "F", "length_ang": 1.612, "bond_order": 0.63, "charge": -0.58, "hydrogen_bonds_accepted": 0, "angle_from_the_leaving_atom": 116}, {"atoms": "Si2–F3", "group": "F", "length_ang": 1.614, "bond_order": 0.63, "charge": -0.58, "hydrogen_bonds_accepted": 0, "angle_from_the_leaving_atom": 122}, {"atoms": "Si2–F4", "group": "F", "length_ang": 1.656, "bond_order": 0.56, "charge": -0.6, "hydrogen_bonds_accepted": 0, "angle_from_the_leaving_atom": 95}, {"atoms": "Si2–O10", "group": "OH₂", "length_ang": 1.904, "bond_order": 0.4, "charge": -0.69, "hydrogen_bonds_accepted": 0, "angle_from_the_leaving_atom": 88}], "other_changing_bonds": [{"atoms": "N5–H20", "length_ang": 1.312, "bond_order": 0.41}, {"atoms": "O9–H20", "length_ang": 1.224, "bond_order": 0.41}]}, {"point": "intermediate 2", "what": "an adduct", "molecules": "Si₃H₉NOF₃⁺ + 2 H₂O", "free_energy_at_25_C_kJ_per_mol": {"ωB97M-V": 40.4, "PBE0-D3(BJ)": 41.1, "r²SCAN-D4": 37.6, "LC-ωPBE-D3(BJ)": 35.1, "CCSD(T)": 47.3, "ωB97M-V in C-PCM": 39.4}, "energy_without_thermal_terms_by_ωB97M-V_kJ_per_mol": -16.5, "centre": "Si2", "centre's_charge": 2.01, "centre's_neighbours": [{"atoms": "Si2–N5", "group": "NH(Si)(Si), which leaves", "length_ang": 1.856, "bond_order": 0.54, "charge": -1.1, "hydrogen_bonds_accepted": 0}, {"atoms": "Si2–F1", "group": "F", "length_ang": 1.616, "bond_order": 0.64, "charge": -0.57, "hydrogen_bonds_accepted": 0, "angle_from_the_leaving_atom": 119}, {"atoms": "Si2–F3", "group": "F", "length_ang": 1.669, "bond_order": 0.53, "charge": -0.62, "hydrogen_bonds_accepted": 0, "angle_from_the_leaving_atom": 88}, {"atoms": "Si2–F4", "group": "F", "length_ang": 1.662, "bond_order": 0.55, "charge": -0.62, "hydrogen_bonds_accepted": 0, "angle_from_the_leaving_atom": 89}, {"atoms": "Si2–O10", "group": "OH₂", "length_ang": 1.693, "bond_order": 0.62, "charge": -0.73, "hydrogen_bonds_accepted": 0, "angle_from_the_leaving_atom": 118}], "imaginary_modes_counted_as_real_per_cm": ["18i"]}, {"point": "saddle 3", "what": "Between the two ends of its descents, H22 moves from O10 to O9.", "unstable_mode_per_cm": "371i", "that_mode_mostly_changes": ["O9–H22", "O10–H22"], "free_energy_at_25_C_kJ_per_mol": {"ωB97M-V": 34.5, "PBE0-D3(BJ)": 34.9, "r²SCAN-D4": 29.1, "LC-ωPBE-D3(BJ)": 29.8, "CCSD(T)": 41.7, "ωB97M-V in C-PCM": 41.2}, "energy_without_thermal_terms_by_ωB97M-V_kJ_per_mol": -20.7, "note": "By ωB97M-V, with the thermal terms, it lies under a neighbouring minimum, and so is no barrier from that side.", "centre": "Si2", "centre's_charge": 2.02, "centre's_neighbours": [{"atoms": "Si2–N5", "group": "NH(Si)(Si), which leaves", "length_ang": 1.98, "bond_order": 0.45, "charge": -1.09, "hydrogen_bonds_accepted": 0}, {"atoms": "Si2–F1", "group": "F", "length_ang": 1.622, "bond_order": 0.6, "charge": -0.57, "hydrogen_bonds_accepted": 0, "angle_from_the_leaving_atom": 88}, {"atoms": "Si2–F3", "group": "F", "length_ang": 1.624, "bond_order": 0.6, "charge": -0.58, "hydrogen_bonds_accepted": 0, "angle_from_the_leaving_atom": 86}, {"atoms": "Si2–F4", "group": "F", "length_ang": 1.652, "bond_order": 0.57, "charge": -0.61, "hydrogen_bonds_accepted": 0, "angle_from_the_leaving_atom": 178}, {"atoms": "Si2–O10", "group": "OH₂", "length_ang": 1.671, "bond_order": 0.66, "charge": -0.78, "hydrogen_bonds_accepted": 0, "angle_from_the_leaving_atom": 90}], "other_changing_bonds": [{"atoms": "O9–H22", "length_ang": 1.225, "bond_order": 0.4}, {"atoms": "O10–H22", "length_ang": 1.187, "bond_order": 0.42}], "other_imaginary_modes_counted_as_real_per_cm": ["14i"]}, {"point": "intermediate 3", "what": "an adduct", "molecules": "Si₃H₈NOF₃ + H₃O⁺ + H₂O", "free_energy_at_25_C_kJ_per_mol": {"ωB97M-V": 32.1, "PBE0-D3(BJ)": 34.6, "r²SCAN-D4": 32.2, "LC-ωPBE-D3(BJ)": 30.0, "CCSD(T)": 39.4, "ωB97M-V in C-PCM": 45.7}, "energy_without_thermal_terms_by_ωB97M-V_kJ_per_mol": -40.1, "centre": "Si2", "centre's_charge": 2.01, "centre's_neighbours": [{"atoms": "Si2–N5", "group": "NH(Si)(Si), which leaves", "length_ang": 1.968, "bond_order": 0.45, "charge": -1.1, "hydrogen_bonds_accepted": 0}, {"atoms": "Si2–F1", "group": "F", "length_ang": 1.628, "bond_order": 0.59, "charge": -0.58, "hydrogen_bonds_accepted": 0, "angle_from_the_leaving_atom": 87}, {"atoms": "Si2–F3", "group": "F", "length_ang": 1.626, "bond_order": 0.6, "charge": -0.58, "hydrogen_bonds_accepted": 0, "angle_from_the_leaving_atom": 88}, {"atoms": "Si2–F4", "group": "F", "length_ang": 1.663, "bond_order": 0.57, "charge": -0.62, "hydrogen_bonds_accepted": 0, "angle_from_the_leaving_atom": 178}, {"atoms": "Si2–O8", "group": "OH", "length_ang": 1.665, "bond_order": 0.69, "charge": -0.85, "hydrogen_bonds_accepted": 1, "angle_from_the_leaving_atom": 89}]}, {"point": "saddle 4", "what": "Between the two ends of its descents, Si2–N5 breaks.", "unstable_mode_per_cm": "124i", "that_mode_mostly_changes": ["Si2–N5"], "free_energy_at_25_C_kJ_per_mol": {"ωB97M-V": 39.5, "PBE0-D3(BJ)": 44.0, "r²SCAN-D4": 38.1, "LC-ωPBE-D3(BJ)": 44.9, "CCSD(T)": 45.7, "ωB97M-V in C-PCM": 49.1}, "energy_without_thermal_terms_by_ωB97M-V_kJ_per_mol": -21.3, "centre": "Si2", "centre's_charge": 2.11, "centre's_neighbours": [{"atoms": "Si2–N5", "group": "NH(Si)(Si), which leaves", "length_ang": 2.688, "bond_order": 0.12, "charge": -1.17, "hydrogen_bonds_accepted": 0}, {"atoms": "Si2–F1", "group": "F", "length_ang": 1.586, "bond_order": 0.66, "charge": -0.56, "hydrogen_bonds_accepted": 0, "angle_from_the_leaving_atom": 76}, {"atoms": "Si2–F3", "group": "F", "length_ang": 1.584, "bond_order": 0.66, "charge": -0.56, "hydrogen_bonds_accepted": 0, "angle_from_the_leaving_atom": 77}, {"atoms": "Si2–F4", "group": "F", "length_ang": 1.603, "bond_order": 0.64, "charge": -0.58, "hydrogen_bonds_accepted": 0, "angle_from_the_leaving_atom": 176}, {"atoms": "Si2–O10", "group": "OH", "length_ang": 1.623, "bond_order": 0.74, "charge": -0.86, "hydrogen_bonds_accepted": 1, "angle_from_the_leaving_atom": 78}]}, {"point": "the products' complex", "molecules": "SiHOF₃ + Si₂H₈N⁺ + 2 H₂O", "free_energy_at_25_C_kJ_per_mol": {"ωB97M-V": -6.8, "PBE0-D3(BJ)": -10.2, "r²SCAN-D4": -9.6, "LC-ωPBE-D3(BJ)": -6.9, "CCSD(T)": -9.7, "ωB97M-V in C-PCM": -16.6}, "energy_without_thermal_terms_by_ωB97M-V_kJ_per_mol": -59.3, "centre": "Si2", "centre's_charge": 2.14, "centre's_neighbours": [{"atoms": "Si2–N5", "group": "NH₂(Si)(Si), which leaves", "length_ang": 4.096, "bond_order": 0, "charge": -0.95, "hydrogen_bonds_accepted": 0}, {"atoms": "Si2–F1", "group": "F", "length_ang": 1.59, "bond_order": 0.65, "charge": -0.57, "hydrogen_bonds_accepted": 0}, {"atoms": "Si2–F3", "group": "F", "length_ang": 1.587, "bond_order": 0.66, "charge": -0.57, "hydrogen_bonds_accepted": 0}, {"atoms": "Si2–F4", "group": "F", "length_ang": 1.589, "bond_order": 0.66, "charge": -0.57, "hydrogen_bonds_accepted": 0}, {"atoms": "Si2–O10", "group": "OH", "length_ang": 1.58, "bond_order": 0.85, "charge": -0.93, "hydrogen_bonds_accepted": 1}], "imaginary_modes_counted_as_real_per_cm": ["21i"]}], "barrier": {"at_25_C_kJ_per_mol": {"ωB97M-V": 74.1, "PBE0-D3(BJ)": 71.9, "r²SCAN-D4": 68.7, "LC-ωPBE-D3(BJ)": 70.6, "CCSD(T)": 83.0, "ωB97M-V in C-PCM": 82.4}, "range_over_the_methods_kJ_per_mol": 14.3, "that_range_as_percent_of_ωB97M-V's_barrier": 19, "by_ωB97M-V_it_runs": "from the separate reactants to saddle 2", "its_parts_by_ωB97M-V_kJ_per_mol": {"energy_in_a_vacuum": 19.3, "the_continuum": -10.2, "zero_point_energy": 6.6, "thermal_enthalpy": -4.5, "minus_T_times_entropy": 62.8}, "the_same_rise_by_the_structures'_B3LYP-D4_kJ_per_mol": 76.2}, "rates": [{"celsius": 25, "barrier_by_ωB97M-V_kJ_per_mol": 74.1, "log10_of_the_rate_per_second_with_1_mol_per_L_of_etchant": {"ωB97M-V": -0.2, "PBE0-D3(BJ)": 0.2, "r²SCAN-D4": 0.8, "LC-ωPBE-D3(BJ)": 0.4, "CCSD(T)": -1.7, "ωB97M-V in C-PCM": -1.6}, "log10_of_the_dilute_rate_constant_from_the_separate_reactants_by_ωB97M-V_L_per_mol_s": -0.2}, {"celsius": 80, "barrier_by_ωB97M-V_kJ_per_mol": 85.3, "log10_of_the_rate_per_second_with_1_mol_per_L_of_etchant": {"ωB97M-V": 0.3, "PBE0-D3(BJ)": 0.6, "r²SCAN-D4": 1.0, "LC-ωPBE-D3(BJ)": 0.8, "CCSD(T)": -1.1, "ωB97M-V in C-PCM": -1.0}}, {"celsius": 160, "barrier_by_ωB97M-V_kJ_per_mol": 101.4, "log10_of_the_rate_per_second_with_1_mol_per_L_of_etchant": {"ωB97M-V": 0.7, "PBE0-D3(BJ)": 1.0, "r²SCAN-D4": 1.4, "LC-ωPBE-D3(BJ)": 1.1, "CCSD(T)": -0.4, "ωB97M-V in C-PCM": -0.3}}], "net_reaction": {"about": "That bond's reaction with the neutral reagent, between separate molecules in the continuum with no explicit water, each at 1 mol/L but for water, which is pure. Against eight measured equilibria, ωB97M-V's net reactions are 28 kJ/mol (109%) too favourable for the four in which HF replaces a borate's OH, and 6 (47%) off on average for the rest.", "smiles": "F[Si](F)(F)N([SiH3])[SiH3] + O >> O[Si](F)(F)F + [SiH3]N[SiH3]", "free_energy_at_25_C_kJ_per_mol": {"ωB97M-V": -38.2, "PBE0-D3(BJ)": -36.5, "r²SCAN-D4": -42.2, "LC-ωPBE-D3(BJ)": -33.6, "CCSD(T)": -39.1, "ωB97M-V in C-PCM": -42.2}, "energy_without_thermal_terms_by_ωB97M-V_kJ_per_mol": -18.8}, "other_saddles_or_held_points": {"about": "These are the structures' own B3LYP-D4 energies, with no thermal terms, above the reactants' complex. None is on the paths above.", "list": [{"between": ["intermediate 3", "an adduct"], "is_a_saddle": true, "energy_kJ_per_mol": 21.2, "changing_bonds_ang": ["Si–O 3.12", "O–H 1.50", "O–H 1.04"]}, {"between": ["the products' complex", "intermediate 2"], "is_a_saddle": true, "energy_kJ_per_mol": 32.3, "changing_bonds_ang": ["Si–N 2.42", "O–H 1.11", "O–H 1.32"]}, {"between": ["intermediate 3", "intermediate 1"], "is_a_saddle": true, "energy_kJ_per_mol": 39.3, "changing_bonds_ang": ["N–H 1.35", "O–H 1.48", "O–H 1.20", "O–H 1.05"]}]}, "starts_in_the_search": 10646, "series": ["Si–N(SiH₃)₂, with NH₂ or F on the centre, in which what changes is the number of F groups on the centre", "SiF₃ bound to N, in which what changes is the group that leaves", "SiF₃ bound to SiH₃ through a bridge, in which what changes is the bridge", "SiF₃–N(SiH₃)₂ with each etchant"], "structures_ang": {"the separate cluster": ["F -1.927 -1.935 0.408", "Si -1.650 -0.385 0.175", "F -2.467 0.034 -1.125", "F -2.358 0.335 1.406", "N -0.030 0.000 -0.006", "Si 1.137 -0.373 1.275", "Si 0.601 0.782 -1.466", "H 1.771 0.876 1.752", "H 2.174 -1.291 0.753", "H 0.373 -1.018 2.368", "H 2.046 0.982 -1.212", "H 0.401 -0.089 -2.646", "H -0.073 2.082 -1.682"], "the reactants' complex": ["F 2.249 -0.547 2.429", "Si 1.694 -0.490 0.933", "F 1.817 1.057 0.558", "F 2.760 -1.258 0.044", "N 0.147 -1.125 0.829", "Si -1.105 -0.608 1.976", "Si -0.368 -2.350 -0.343", "O 0.998 0.084 -2.139", "O -0.500 2.913 0.398", "O -1.097 1.356 -1.489", "H -1.319 -1.650 3.005", "H -2.359 -0.393 1.219", "H -0.642 0.648 2.607", "H 0.819 -3.042 -0.883", "H -1.156 -1.737 -1.434", "H -1.237 -3.296 0.396", "H 1.742 0.675 -2.343", "H 0.877 -0.455 -2.937", "H -0.237 0.858 -1.791", "H -1.135 2.870 1.133", "H 0.342 2.599 0.769", "H -0.865 2.006 -0.701", "H -1.424 1.886 -2.238"], "saddle 1": ["F 1.485 -2.784 0.099", "Si 0.575 -1.669 0.780", "F 0.638 -2.136 2.328", "F -0.991 -1.953 0.526", "N 1.103 -0.070 0.784", "Si 2.201 0.640 -0.401", "Si 0.622 0.996 2.111", "O -1.533 0.879 -1.895", "O -2.811 0.118 0.075", "O 0.360 -1.229 -1.651", "H 3.078 -0.396 -0.983", "H 3.026 1.610 0.364", "H 1.479 1.387 -1.454", "H 1.630 1.002 3.197", "H -0.681 0.529 2.635", "H 0.490 2.362 1.555", "H -2.793 0.773 0.799", "H -2.099 1.040 -2.669", "H -1.025 1.698 -1.755", "H -2.330 -0.680 0.390", "H -2.267 0.504 -0.772", "H -0.351 -0.598 -1.884", "H 0.194 -2.025 -2.179"], "intermediate 1": ["F 1.389 -2.812 0.058", "Si 0.485 -1.570 0.558", "F 0.559 -2.030 2.151", "F -1.139 -1.806 0.520", "N 1.089 0.016 0.759", "Si 2.113 0.823 -0.417", "Si 0.782 0.843 2.280", "O -1.530 0.617 -2.062", "O -2.834 0.253 0.048", "O 0.324 -1.217 -1.364", "H 3.003 -0.149 -1.088", "H 2.943 1.794 0.338", "H 1.332 1.569 -1.434", "H 1.778 0.505 3.325", "H -0.577 0.511 2.763", "H 0.856 2.299 2.009", "H -2.720 0.986 0.685", "H -2.043 0.486 -2.878", "H -1.094 1.484 -2.152", "H -2.365 -0.535 0.413", "H -2.334 0.495 -0.846", "H -0.381 -0.591 -1.690", "H 0.365 -1.970 -1.977"], "saddle 2": ["F -0.731 0.281 -2.363", "Si -1.441 0.051 -0.934", "F -2.832 0.787 -0.578", "F -2.217 -1.325 -1.429", "N -0.455 -0.764 0.307", "Si -0.537 -2.581 0.323", "Si -0.541 -0.030 1.972", "O 1.827 2.148 -1.005", "O 1.958 -0.449 -0.403", "O -0.651 1.689 -0.369", "H -1.854 -3.023 0.818", "H -0.228 -3.076 -1.030", "H 0.530 -2.988 1.263", "H 0.649 0.817 2.172", "H -1.798 0.727 2.102", "H -0.533 -1.176 2.906", "H 2.098 0.514 -0.629", "H 2.000 2.415 -1.924", "H 2.287 2.797 -0.447", "H 0.798 -0.576 -0.036", "H 2.579 -0.671 0.314", "H 0.293 1.940 -0.646", "H -1.203 2.491 -0.387"], "intermediate 2": ["F 1.736 -1.365 -1.775", "Si 0.871 -0.494 -0.723", "F -0.518 -1.338 -1.101", "F 2.211 0.376 -0.264", "N 0.704 -1.110 1.020", "Si 0.254 -2.899 1.171", "Si -0.426 -0.044 2.033", "O -2.242 1.198 -1.970", "O 1.120 3.212 -0.987", "O 0.088 0.948 -1.136", "H 0.861 -3.605 0.031", "H -1.217 -2.951 1.192", "H 0.840 -3.309 2.462", "H -0.541 -0.739 3.329", "H 0.239 1.266 2.133", "H -1.699 0.000 1.296", "H 1.633 -0.995 1.456", "H -2.889 0.861 -1.328", "H -2.405 0.694 -2.785", "H 0.564 3.873 -1.432", "H 1.187 3.513 -0.065", "H -0.907 1.006 -1.494", "H 0.536 1.903 -1.063"], "saddle 3": ["F 0.382 1.178 -2.178", "Si -0.659 0.422 -1.189", "F -1.317 -0.974 -1.696", "F -1.942 1.300 -1.745", "N 0.864 -0.677 -0.561", "Si 2.070 -1.056 -1.890", "Si 0.356 -2.201 0.317", "O 0.443 0.717 2.499", "O -2.699 2.485 0.968", "O -0.899 0.998 0.361", "H 1.296 -1.385 -3.099", "H 2.829 -2.233 -1.413", "H 2.950 0.113 -2.048", "H 1.449 -2.521 1.257", "H 0.212 -3.242 -0.718", "H -0.908 -1.928 1.022", "H 1.393 -0.101 0.111", "H 1.409 0.643 2.427", "H 0.169 -0.010 3.081", "H -2.496 3.404 0.715", "H -2.801 2.486 1.937", "H -1.781 1.741 0.644", "H -0.319 0.840 1.196"], "intermediate 3": ["F -2.037 2.019 0.100", "Si -1.960 0.399 0.240", "F -1.981 -0.222 1.743", "F -3.611 0.262 0.095", "N -0.015 0.625 0.438", "Si 0.516 1.038 2.135", "Si 0.723 1.749 -0.794", "O -1.668 -0.585 -1.071", "O 1.712 -1.822 0.195", "O 0.236 -2.153 -1.822", "H 1.877 1.604 2.006", "H 0.538 -0.204 2.925", "H -0.419 2.049 2.661", "H -0.060 1.669 -2.039", "H 0.694 3.101 -0.202", "H 2.110 1.286 -0.997", "H -0.524 -1.516 -1.576", "H 0.419 -0.302 0.279", "H -2.469 -0.903 -1.521", "H 1.684 -2.548 0.841", "H 2.654 -1.636 0.043", "H 0.658 -1.823 -2.637", "H 0.923 -2.088 -1.043"], "saddle 4": ["F -1.885 1.161 1.814", "Si -1.374 1.675 0.403", "F -1.977 0.876 -0.824", "F -2.126 3.088 0.306", "N -0.253 -0.757 0.629", "Si -1.513 -1.878 1.112", "Si 1.196 -0.589 1.609", "O 0.535 -0.981 -2.359", "O 1.599 1.223 -1.903", "O 0.202 2.026 0.236", "H -2.813 -1.487 0.522", "H -1.591 -1.833 2.592", "H -1.198 -3.265 0.687", "H 1.596 -1.896 2.194", "H 0.933 0.345 2.728", "H 2.296 -0.088 0.757", "H -0.021 -0.859 -0.368", "H 1.156 -1.686 -2.608", "H -0.120 -0.938 -3.076", "H 2.542 1.101 -1.684", "H 1.179 0.273 -2.135", "H 0.497 2.930 0.448", "H 1.137 1.558 -1.081"], "the products' complex": ["F 2.454 2.737 1.421", "Si 1.048 2.263 1.992", "F 1.353 1.256 3.180", "F 0.394 3.553 2.651", "N -0.194 -1.128 0.059", "Si 1.566 -1.226 -0.451", "Si -0.928 -2.511 1.006", "O -1.595 -0.247 -2.214", "O -0.712 2.227 -1.341", "O 0.130 1.551 0.921", "H 2.343 -0.960 0.773", "H 1.749 -0.196 -1.488", "H 1.762 -2.598 -0.958", "H -2.247 -2.041 1.466", "H -1.014 -3.637 0.059", "H 0.009 -2.774 2.114", "H -0.008 2.548 -1.927", "H -0.187 1.899 -0.011", "H -1.287 -0.568 -3.077", "H -0.274 -0.239 0.599", "H -1.029 1.382 -1.743", "H -0.776 -0.934 -0.799", "H -2.560 -0.355 -2.231"]}, "run_times": ["search by a learned potential (OrbMol-v2) plus a model of solvation, 3 runs (10 to 23 atoms): 105 to 1,287 s each on 16 vCPUs (AMD EPYC).", "convergence of saddles, with the descents to their ends, by B3LYP-D4 in C-PCM water, in PySCF, 7 runs (23 atoms): 366 to 1,888 s each on 8 vCPUs (AMD EPYC, Intel Xeon).", "relaxation of the lowest candidates by B3LYP-D4 in C-PCM water, in PySCF, 5 runs (23 atoms): 310 to 441 s each on 8 vCPUs (AMD EPYC).", "vibrations by B3LYP-D4 in C-PCM water, in PySCF, 10 runs (13 to 23 atoms): 154 to 773 s each on 16 vCPUs (AMD EPYC, Intel Xeon).", "def2-TZVPD single points in PySCF, in four functionals in SMD water, and in ωB97M-V also in C-PCM and a vacuum, 16 runs (3 to 23 atoms): 18 to 827 s each on 4 vCPUs (AMD EPYC, Intel Xeon).", "relaxation of the lowest candidates by B3LYP-D4 in C-PCM water, in PySCF, 5 runs (3 to 13 atoms): 16 to 225 s each on 4 vCPUs (AMD EPYC, Intel Xeon).", "vibrations by B3LYP-D4 in C-PCM water, in PySCF, 4 runs (3 to 10 atoms): 7 to 86 s each on 4 vCPUs (AMD EPYC).", "search by a learned potential (OrbMol-v2) plus a model of solvation, 3 runs (3 to 10 atoms): 10 to 133 s each on 4 vCPUs (AMD EPYC)."]}